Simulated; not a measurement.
{"formula": "C12H15Cl3", "space_group": "P-1", "property": "spin–orbit splittings at the band edges", "method": {"name": "r²SCAN with spin–orbit coupling", "program": "dft", "known_error": "In our tests on 11 semiconductors with no atom heavier than tellurium, r²SCAN's split-off energies were typically 5% under the measured ones (in Carrier and Wei, arXiv:cond-mat/0403409), while its gaps are usually too narrow, and its spin splittings have had only one test against measurement (Sakano et al., arXiv:1205.3005)."}, "notes": ["The bands, and so the gap, were made self-consistent with spin–orbit coupling, with no atom moved.", "The crystal has an inversion, which with time reversal keeps every level twofold, so no band's spins are split.", "Coordinates of k are in the reciprocal axes of the conventional cell.", "The remaining notes are on the crystal's structure and ground state.", "In a crystal of molecules, the gap in r²SCAN+rVV10 was typically 35 to 45% narrower than by G₀W₀ in our tests."], "values": {"r²SCAN_gap_without_the_coupling_eV": 3.6, "r²SCAN_gap_with_the_coupling_eV": 3.6, "valence_top_at": "zone-boundary point k = (0, 0, 0.5)", "conduction_bottom_at": "Γ", "valence_spin_splitting_meV": 0, "valence_spin_splitting_coefficient_α_eV_Å": 0, "conduction_spin_splitting_meV": 0, "conduction_spin_splitting_coefficient_α_eV_Å": 0}, "structure": {"cell": {"a": 9.122, "b": 9.197, "c": 9.123, "alpha": 118.93, "beta": 107.6, "gamma": 102.07}, "sites": [["C", "2i", 0.0436, 0.3054, 0.3965], ["C", "2i", 0.0583, 0.8175, 0.407], ["C", "2i", 0.0988, 0.3585, 0.2834], ["C", "2i", 0.1109, 0.8859, 0.3043], ["C", "2i", 0.1119, 0.304, 0.6759], ["C", "2i", 0.1273, 0.806, 0.6777], ["C", "2i", 0.1615, 0.3664, 0.5775], ["C", "2i", 0.1801, 0.8681, 0.5807], ["C", "2i", 0.2367, 0.3617, 0.8664], ["C", "2i", 0.2552, 0.8594, 0.8625], ["C", "2i", 0.3401, 0.4977, 0.6628], ["C", "2i", 0.3655, 0.9815, 0.6613], ["H", "2i", 0.0058, 0.8751, 0.1976], ["H", "2i", 0.021, 0.2513, 0.1315], ["H", "2i", 0.0887, 0.4848, 0.3102], ["H", "2i", 0.1851, 0.4013, 0.9661], ["H", "2i", 0.2088, 0.0259, 0.3974], ["H", "2i", 0.2179, 0.763, 0.895], ["H", "2i", 0.23, 0.3809, 0.3165], ["H", "2i", 0.2668, 0.2487, 0.8546], ["H", "2i", 0.3562, 0.477, 0.9316], ["H", "2i", 0.3524, 0.5737, 0.6025], ["H", "2i", 0.3807, 0.8814, 0.8726], ["H", "2i", 0.3889, 0.0525, 0.5985], ["H", "2i", 0.4002, 0.5946, 0.8162], ["H", "2i", 0.4256, 0.0853, 0.8146], ["H", "2i", 0.4345, 0.8951, 0.6379], ["Cl", "2i", 0.2042, 0.7462, 0.1761], ["Cl", "2i", 0.2833, 0.078, 0.0607], ["Cl", "2i", 0.4773, 0.3795, 0.6213]], "relaxed_in": "r²SCAN+rVV10", "starting_structure": "a measured one from the Crystallography Open Database"}, "ground_state": {"method": "r²SCAN+rVV10", "program": "dft", "energy_above_hull_meV_per_atom": 95, "magnetic_order": "none"}, "notes_on_the_results": {"notes": ["Without the coupling, neither edge is a threefold level that lies clear of the other bands, so no split-off energy is given.", "The remaining notes are on the crystal's structure and ground state.", "Its volume ends 5% smaller than in the measured structure from which it began. The calculation leaves out thermal and zero-point expansion."]}, "run_times": {"this_property": ["r²SCAN single point, 2 runs (60 atoms): 8 s (3×3×3 k-mesh) and 34 s (4×4×4 k-mesh) on 16 vCPUs.", "r²SCAN single point with band energies, 3 runs (60 atoms, 3×3×3 k-mesh): from 9 s (bands at 30 k-points) to 28 s (bands at 106 k-points) on 16 vCPUs, summing to 56 s.", "r²SCAN+SOC single point with band energies (60 atoms, 3×3×3 k-mesh, with a search for the band edges over many further k-points): 31 s on 16 vCPUs (Intel Xeon).", "Together these used 34 vCPU-minutes."]}}